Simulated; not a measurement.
{"formula": "Cs2PdCdH6", "space_group": "Fm-3m", "property": "refractive index and optical absorption", "method": {"name": "r²SCAN by independent particles, moved to HSE06's gap, without excitons, local fields, phonons or spin–orbit coupling", "program": "dft", "known_error": "In our tests on 54 crystals with direct gaps over 1.2 eV, it missed the refractive index measured below the gap by 3% on average, while Abbe numbers were about a quarter too high, and absorption near the edge was often only half the measured."}, "notes": ["The onsets share the error of HSE06's gap. In our tests on nine compounds of Pd, Pt or Ir without moments, none an oxide, fluoride or chloride, HSE06 missed the measured gap by 0.3 eV on average, either way.", "The remaining notes are on the crystal's structure and ground state.", "The gap in r²SCAN is typically 20 to 30% too narrow, by our tests."], "caution": "Some of these results are doubtful; see the notes after them.", "values": {"refractive_index_at_long_wavelengths": 2.52, "electronic_permittivity": 6.36, "refractive_index_at_589_nm": 3.65, "abbe_number": null, "onset_of_direct_absorption_at_1_per_μm_eV": 1.99, "onset_above_band_gap_eV": 0.0, "onset_of_direct_absorption_at_10_per_μm_eV": 2.07, "direct_absorption_at_589_nm_per_μm": 12, "efficiency_of_an_ideal_solar_cell_0.5_μm_thick_by_direct_absorption_percent": 23.1}, "structure": {"cell": {"a": 9.012}, "sites": [["Cs", "8c", 0.25, 0.25, 0.25], ["Pd", "4a", 0, 0, 0], ["Cd", "4b", 0.5, 0.5, 0.5], ["H", "24e", 0.1824, 0, 0]], "relaxed_in": "r²SCAN", "starting_structure": "a calculated one from the Alexandria database"}, "ground_state": {"method": "r²SCAN", "program": "dft", "energy_above_hull_meV_per_atom": 79, "magnetic_order": "none"}, "notes_on_the_results": {"notes": ["Every transition is moved up by 0.32 eV, which makes the least direct gap 1.99 eV, as in HSE06. That is also its band gap, to within 0.02 eV.", "The transition across r²SCAN's least direct gap, at L, is allowed: its Kane energy 2|p|²/m is 7.23 eV, as a mean over polarisations. That is summed over the 2 transitions within about 0.03 eV of the lowest.", "Up to 9 eV, the mean ε₂, smoothed by 0.1 eV, has 5 peaks, of which the lowest in energy and the most prominent are 11 at 2.7 eV, 5.1 at 4.2 eV, 2.8 at 5.9 eV and 2.7 at 8.7 eV.", "Light of 589 nm lies above the direct gap, so the index there is the real part of a complex one, which we haven't tested and which can change fast with the wavelength. The index doesn't rise from 656 nm to 486, where it is 3.25 and 3.23, so it has no Abbe number.", "Sunlight (AM1.5G) offers 15.0 mA/cm² above the band gap of 1.98 eV, of which a film 500 nm thick on a mirror, with no reflection at its front, absorbs 14.9. With only the radiative loss of a perfect absorber with that gap, a film's efficiency would be 23.1%.", "Spin–orbit coupling, which is left out, narrows the band gap by 0.06 eV, and may move the onsets by as much."]}, "run_times": {"this_property": ["HSE06 single point with band energies (10 atoms, 4×4×4 k-mesh, bands at 1 k-point): 10 s on 16 vCPUs (Intel Xeon).", "r²SCAN single point with independent-particle optics (10 atoms, 5×5×5 k-mesh, 73 bands, k·p interpolation between the k-points): 18 s on 4 vCPUs (Intel Xeon).", "r²SCAN single point with independent-particle optics (10 atoms, 5×5×5 k-mesh, 1 k-point for the optics, 22 empty bands): 6 s on 4 vCPUs (Intel Xeon).", "Together these used 4.3 vCPU-minutes."]}}